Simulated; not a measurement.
{"formula": "CdS", "space_group": "P6_3mc", "property": "the formation energy and the cohesive energy", "method": {"name": "the RPA on formation and cohesion, starting from the crystal as relaxed in r²SCAN+rVV10", "program": "VASP 6.6.1", "as_run": ["VASP calculated the energy by the RPA, with exact exchange, on r²SCAN's orbitals, for the structure that r²SCAN+rVV10 relaxed, and moved no atom."], "by_quantity": ["formation energy, cohesive energy: RPA"], "in_general": "Exact exchange plus correlation in the random-phase approximation (RPA), on r²SCAN's orbitals, for the relaxed crystal, its elements and most free atoms, without vibrations. It takes metals and magnets. In our tests it missed 41 measured formation enthalpies by 0.05 eV per atom on average, and r²SCAN by 0.07. Twelve light insulators' cohesive energies were 0.1 to 0.4 eV per atom below the measurements in Goldzak et al. (2022). VASP gives the exchange and correlation energies. In a second check, our DFT code repeats them for the crystal and most elements, but no free atom. Our own scripts combine and extrapolate runs with several cutoffs, k-meshes, boxes and frozen cores.", "caveats": ["The error is judged from the changes with the k-mesh and from tests against a second program. The cohesive energy's error also has an allowance for the free atoms, which is largest, and partly a guess, for an open d shell. Both errors leave out the RPA's own error.", "The RPA's orbitals, r²SCAN's and not PBEsol's, were chosen here partly because they matched measured energies and volumes slightly better, in tests that may have included this crystal."]}, "notes": ["VASP calculated the energy by the RPA, with exact exchange, on r²SCAN's orbitals, for the structure that r²SCAN+rVV10 relaxed, and moved no atom.", "The error is judged from the changes with the k-mesh and from tests against a second program. The cohesive energy's error also has an allowance for the free atoms, which is largest, and partly a guess, for an open d shell. Both errors leave out the RPA's own error. Between two forms of one formula the elements cancel, which usually leaves an error of 0.01 to 0.025 eV per atom. The calculations went as far as 48 k-points for CdS."], "structure": {"cell": {"a": 4.146, "c": 6.731}, "sites": [["Cd", "2b", "1/3", "2/3", 0], ["S", "2b", "1/3", "2/3", 0.3773]], "relaxed_in": "r²SCAN+rVV10", "starting_structure": "a measured one from the Crystallography Open Database"}, "values": {"formation_energy_by_the_RPA_in_eV_per_atom": -0.78, "cohesive_energy_by_the_RPA_in_eV_per_atom": 2.66}, "notes_on_the_results": {"notes": ["Formation energy by the RPA: −0.78 ± 0.03 eV per atom, from hcp Cd (space group P6_3/mmc) and orthorhombic S₈ (space group Fddd), whose energies were found beforehand. That form of S is over our size limit for this set-up of the RPA, so its energy is taken as that of rhombohedral S₆ (space group R-3), less the 40 meV per atom by which r²SCAN+rVV10 puts that above it. Solid Cd and S are as r²SCAN+rVV10 relaxed them.", "r²SCAN+rVV10 itself gives a formation energy of −0.786 eV per atom.", "Cohesive energy by the RPA: 2.66 ± 0.07 eV per atom, from free atoms, without zero-point motion. For comparison, it gives 1.01 for hcp Cd and 2.73 for orthorhombic S₈, in eV per atom.", "r²SCAN+rVV10 itself gives a cohesive energy of 2.99 eV per atom."], "on_the_method": {"uncertainty_of_the_calculation": {"formation energy": "0.03 eV per atom", "cohesive energy": "0.07 eV per atom"}}}, "run_times": {"this_calculation": ["Choice of k-meshes: 1 s on 4 vCPUs (AMD EPYC).", "VASP, r²SCAN ground state, 7 runs (4 atoms): from 16 s (12 k-points) to 55 s (864 k-points) on 16 vCPUs (AMD EPYC), summing to 2.9 min.", "VASP, RPA@r²SCAN total energy with its ground state (4 atoms, 18 k-points, 460 eV cutoff, all bands, 307 eV response cutoff): 11 min on 32 vCPUs (AMD EPYC).", "VASP, RPA@r²SCAN total energy at reduced cutoffs with its ground state, 3 runs (4 atoms, 380 eV cutoff, bands to 220 eV, 150 eV response cutoff): from 1.7 min (18 k-points) to 3.9 min (48 k-points) on 16 vCPUs (AMD EPYC), summing to 8.9 min.", "Together these used 8.9 vCPU-hours."]}}